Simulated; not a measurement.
{"formula": "TlInF4", "space_group": "C2/c", "property": "refractive index and optical absorption", "method": {"name": "r²SCAN by independent particles, moved to HSE06's gap, without excitons, local fields, phonons or spin–orbit coupling", "program": "dft", "known_error": "In our tests on 54 crystals with direct gaps over 1.2 eV, it missed the refractive index measured below the gap by 3% on average, while Abbe numbers were about a quarter too high, and absorption near the edge was often only half the measured."}, "notes": ["If p, d or f levels of Tl form a band edge, spin–orbit coupling mixes them, which can brighten a weak or forbidden transition, though not one that parity forbids, and can shrink the spread between polarisations.", "The onsets share the error of HSE06's gap. In our tests on 31 oxides and halides of Zn, Cd, Ga, In, Ge, Sn or Sb, HSE06's gap was nearly always narrower than the measured one, by 0.55 eV on average.", "In our tests on five halides of Tl or Pb, HSE06's gap with the coupling was 0.4 to 1.0 eV narrower than the measured one.", "Coordinates of k are in the reciprocal axes of the conventional cell.", "The remaining notes are on the crystal's structure and ground state.", "Without spin–orbit coupling, the gap in r²SCAN of a halide of Tl or Pb is typically about 10% too narrow."], "caution": "The crystal's structure or ground state is in some doubt; see the notes after the results.", "values": {"refractive_index_at_long_wavelengths": 1.69, "electronic_permittivity": 2.87, "refractive_index_at_589_nm": 1.72, "refractive_index_at_589_nm_by_polarisation": {"at 44° from a": 1.71, "along b": 1.72, "at 27° from c": 1.74}, "birefringence_at_long_wavelengths": 0.02, "birefringence_at_589_nm": 0.023, "abbe_number": 32, "onset_of_direct_absorption_at_1_per_μm_eV": 5.22, "onset_above_band_gap_eV": 1.22, "onset_of_direct_absorption_at_10_per_μm_eV": 5.58, "direct_absorption_at_589_nm_per_μm": 0, "efficiency_of_an_ideal_solar_cell_0.5_μm_thick_by_direct_absorption_percent": 0.0}, "structure": {"cell": {"a": 13.616, "b": 5.344, "c": 5.804, "beta": 107.44}, "sites": [["Tl", "4e", 0, 0.2282, 0.25], ["In", "4c", 0.25, 0.25, 0], ["F", "8f", 0.1054, 0.3861, 0.9438], ["F", "8f", 0.2027, 0.0627, 0.6641]], "relaxed_in": "r²SCAN", "starting_structure": "a calculated one from the Open Quantum Materials Database"}, "ground_state": {"method": "r²SCAN", "program": "dft", "energy_above_hull_meV_per_atom": 0, "magnetic_order": "none"}, "notes_on_the_results": {"notes": ["Every transition is moved up by 0.64 eV, which makes the least direct gap 4.00 eV, as in HSE06. That is also its band gap.", "The transition across r²SCAN's least direct gap, at the zone-boundary point k = (1, 0, 0), is forbidden or nearly so: its Kane energy 2|p|²/m is under 0.01 eV. The first transition at that point whose mean Kane energy is 1 eV or more lies 1.35 eV higher.", "Direct absorption that is under 1 per μm, but can still matter in a thick piece, begins at the least direct gap of 4.00 eV.", "Some polarisation reaches 1 per μm at 4.85 eV, and at 5.33 eV all of them do, a spread of 0.48 eV. The first polarisation lies along b and the last nearly perpendicular to the bc plane, 90° apart. In between, the strongest absorption falls back to 1.6 per μm, at 5.31 eV.", "Up to 11 eV, the mean ε₂, smoothed by 0.1 eV, has peaks of 4.7 at 6.2 eV, 4.1 at 8.3 eV and 2.0 at 10.2 eV.", "The remaining notes are on the crystal's structure and ground state.", "Learned potentials relaxed some other structures of this formula and put them higher, and DFT didn't calculate them, so one may still be lower."]}, "run_times": {"this_property": ["HSE06 single point with band energies (12 atoms, 36 k-points, bands at 1 k-point): 11 s on 16 vCPUs (AMD EPYC).", "r²SCAN single point with independent-particle optics (12 atoms, 100 k-points, 96 bands, k·p interpolation between the k-points): 47 s on 4 vCPUs (AMD EPYC).", "r²SCAN single point with independent-particle optics (12 atoms, 100 k-points, 1 k-point for the optics, 21 empty bands): 14 s on 4 vCPUs (AMD EPYC).", "Together these used 7.0 vCPU-minutes."]}}